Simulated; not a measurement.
{"formula": "WCr8", "space_group": "I4/mmm", "property": "plasma frequency and Fermi velocity", "method": {"name": "r²SCAN", "program": "The DFT code and BoltzTraP2 26.3.1", "known_error": "In our tests on 28 metals, its plasma frequencies missed the measured ones by 13% in the median and were mostly too high, most of all in the magnets Fe and FeSn, at 1.7 and 2.6 times the measured."}, "notes": ["BoltzTraP2 interpolated the bands from 106 irreducible k-points. The sums over the Fermi surface are at 300 K, without spin–orbit coupling. The plasma frequency is Drude's, unscreened. All electrons are taken to have one mean free path λ, which isn't calculated. Correlations that make electrons heavier are left out.", "These are the figures of the magnetic order that is given, and can change much with that order.", "The remaining notes are on the crystal's structure and ground state.", "r²SCAN puts the magnetic metals Cr, Fe and Co too low in energy beside many of their compounds, so one that has been made can seem unstable, most of all where that element is among its competing phases.", "The magnetic orders were compared without spin–orbit coupling, which is strong on W, and can change which is lowest.", "r²SCAN can give a metal moments that are too large, or that the real one lacks, and can choose the wrong order."], "structure": {"cell": {"a": 8.924, "c": 2.982}, "sites": [["W", "2a", 0, 0, 0], ["Cr", "8h", 0.3325, 0.3325, 0], ["Cr", "8i", 0.3351, 0, 0]], "relaxed_in": "r²SCAN", "starting_structure": "a calculated one from the Alexandria database"}, "values": {"plasma_frequency_eV": 2.76, "rms_fermi_velocity_1e5_m_per_s": 5.03, "resistivity_times_mean_free_path_1e-16_ohm_m2": 33.6, "lowest_plasma_frequency_eV": 2.7, "highest_plasma_frequency_eV": 2.89, "resistivity_times_mean_free_path_along_best_axis_1e-16_ohm_m2": 29.7, "resistivity_times_mean_free_path_along_worst_axis_1e-16_ohm_m2": 36.0}, "ground_state": {"method": "r²SCAN", "program": "dft", "energy_above_hull_meV_per_atom": 74, "magnetic_order": "antiferromagnetic"}, "notes_on_the_results": {"notes": ["The plasma frequency is 2.70 eV in the ab plane and 2.89 along c, with a root mean square of 2.76. On their own k-mesh, these sums have 0.15 states per eV and atom at the Fermi level.", "The resistivity times λ is 36.0 × 10⁻¹⁶ Ω m² in the ab plane and 29.7 along c, with a harmonic mean of 33.6."]}, "run_times": {"this_property": ["r²SCAN single point with band energies, 3 runs (18 atoms, 352 k-points, spin-polarised): from 21 s (bands at 50 k-points) to 76 s (bands at 320 k-points) on 16 vCPUs (AMD EPYC), summing to 2.1 min.", "BoltzTraP2, band interpolation and Boltzmann transport, 2 runs (18 atoms): 4 s (18 bands, 50 irreducible k-points) and 4 s (24 bands, 106 irreducible k-points) on 4 vCPUs (Intel Xeon).", "Together these used 34 vCPU-minutes."]}}